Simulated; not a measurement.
{"formula": "Fe7Ge", "space_group": "I4/mmm", "property": "orbital make-up of the electronic states", "method": {"name": "r²SCAN, with Löwdin's projections of the states", "program": "our DFT code", "known_error": "In our tests on 61 crystals, our DFT code and VASP agreed within 0.05 eV on a centre and 1 point on a share nine times in ten, but another choice of orbitals often changes a share by 10 to 60% of itself, and typically moves a centre by 0.1 eV, or by 0.3 for an early metal's d and 0.7 for a metal's p."}, "notes": ["Our DFT code projects the states on free atoms' orbitals, made orthogonal by Löwdin's method, and our own script averages over energy, so counts and shares are approximate.", "A shell's centre is the mean energy of the middle 80% of its filled states, over all its element's atoms, and its marks are the means around their 10% and 90% points. Its count includes its share of the bonds, so a formally empty shell has one too.", "Energies are from the Fermi level, and states are counted down to −12 eV, or −17 for Ge 4s and Ge 4p. A shell may have gaps between its marks, so its centre is a mean and needn't be a level. Weight in a distant band can pull a mark far out, and the centre too.", "Densities of states are of both spins, and are converged to about 5%, except beside narrow peaks and in dips. Those at the Fermi level are averaged over about 0.1 eV, so beside a steep edge they take in its tail.", "The rest of the states lies in shells that aren't named, such as most elements' outer s, or in no orbital, as between the atoms. Most metals' empty p shells aren't projected on, so their neighbours' counts and shares take in part of that weight.", "The remaining notes are on the crystal's structure and ground state.", "r²SCAN puts the magnetic metals Cr, Fe and Co too low in energy beside many of their compounds, so one that has been made can seem unstable, most of all where that element is among its competing phases.", "r²SCAN can give a metal moments that are too large, or that the real one lacks, and can choose the wrong order."], "structure": {"cell": {"a": 3.524, "c": 15.64}, "sites": [["Fe", "2a", 0, 0, 0], ["Fe", "4e", 0, 0, 0.2478], ["Fe", "8g", 0, 0.5, 0.1233], ["Ge", "2b", 0, 0, 0.5]], "relaxed_in": "r²SCAN", "starting_structure": "a calculated one from the Alexandria database"}, "values": {"filled_shells": {"Fe 3d": {"electrons_per_atom": 6.8, "centre_eV": -2.64, "lower_mark_eV": -4.7, "upper_mark_eV": -0.8}, "Ge 4s": {"electrons_per_atom": 1.5, "centre_eV": -9.88, "lower_mark_eV": -11.7, "upper_mark_eV": -3.5}, "Ge 4p": {"electrons_per_atom": 3.3, "centre_eV": -4.65, "lower_mark_eV": -7.0, "upper_mark_eV": -1.4}}, "states_at_the_fermi_level_per_eV_per_atom": 0.5, "mean_states_per_eV_per_atom_in_ranges_from_the_fermi_level": {"−1.5 to 0 eV": 1.0, "−0.3 to 0 eV": 0.76, "0 to 0.3 eV": 0.46, "0 to 1.5 eV": 0.7}, "shares_at_the_fermi_level_percent": {"Fe 3d": 78, "Ge 4p": 6, "Ge 4s": 1, "the rest": 15}, "states_at_the_fermi_level_per_eV_per_atom_of_its_element": {"Fe 3d": 0.44, "Ge 4s": 0.042, "Ge 4p": 0.24}}, "ground_state": {"method": "r²SCAN", "program": "our DFT code", "energy_above_hull_meV_per_atom": 66, "magnetic_order": "ferromagnetic"}, "notes_on_the_results": {"notes": ["Within 1.5 eV of the Fermi level the density of states, per eV and atom and averaged over about 0.1 eV, is highest (1.53) at −1.20 eV. Within 1.5 eV of the Fermi level it is lowest (0.44) at +0.55 eV."]}, "run_times": {"this_property": ["Our DFT code, r²SCAN single point with density of states (8 atoms, 10×10×10 k-mesh, 19×19×19 k-mesh for the density of states, spin-polarised): 62 s on 16 vCPUs (AMD EPYC)."]}}